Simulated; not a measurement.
{"material": "amorphous SiSnO₄ on 4H-SiC", "family": "amorphous insulators on GaN and silicon carbide", "design": {"channel": "4H-SiC", "host": "Si", "guest": "Sn", "share": 0.5, "nitrogen": 0}, "what": "one cell of amorphous SiSnO₄", "formula": "Sn19O76Si19", "method": "Quenched from the melt with the learned potential PET-MAD, which also gave the vibrations, and relaxed with its cell in r²SCAN (our DFT code). The gap with vibrations is from one snapshot, so its difference from the gap at rest is noisy. A gap is at Γ. It passes over one filled level for every 20 anions, and up to as many empty ones that are spread over fewer than ten atoms. The optical permittivity is from r²SCAN in VASP.", "check_against_measurements": {"summary": "Barriers for holes were compared with 18 photoemission values from three groups, mostly of simple oxides on GaN. A change of insulator within one group's values was 0.63 eV off, against 1.03 eV for predicting no change, but among the metal oxides alone it was hardly better than predicting no change. Barriers for electrons failed the same check (1.6 eV off, no better than no change), and oxynitrides, the interface's own dipole and the other properties are unchecked.", "properties": {"barrier for holes": {"bar": "missed, with an error in a change of 0.63 eV, where 0.5 was allowed and predicting no change gives 1.03", "least_change_taken_as_resolved": "0.65 eV"}}, "failed": {"barrier for electrons": "an error in a change of 1.63 eV, against a bar of 0.50 and 1.60 for predicting no change"}}, "known_limit": "Against 12 measured cases on GaN and SiC, ten of this method's conduction edges were within about 0.8 eV, as often high as low. MgO's was about 3 eV too low, and that of an oxide of Al and Ti 1.5 eV too high. So a change in the barrier for electrons between insulators was no better than predicting none.", "caveats": ["By our own rule, a cell is partly crystallised if its cations' strongest Bragg peak is over half a perfect crystal's. Glassy ones have 0.15 to 0.4 of it, and some lie between.", "The hybrid's gaps of these glasses can miss those of real films by about 2 eV either way. Silica's is 9.9 eV against a measured 8.9 (Afanas'ev and Stesmans, 2000), and MgO's barriers on GaN are 2.3 eV for holes and 0.1 for electrons, against a measured 1.2 and 2.8 (Supardan and colleagues, 2019)."], "quench_ps": 13.8, "partly_crystallised": false, "density_g_cm3": 3.88, "optical_permittivity_zz": 2.818, "gap_ev": {"r2scan": 2.752, "hse06": 3.853, "dielectric_dependent_pbe0": 5.644, "dielectric_dependent_pbe0_with_vibrations": 5.453}, "cations": {"Si": {"anions_around": 4.0, "median_bond_angstrom": 1.621}, "Sn": {"anions_around": 5.053, "median_bond_angstrom": 2.006}}, "largest_force_left_ev_angstrom": 0.036, "structure_from_learned_potential": {"lattice_angstrom": [[12.027, 0.0, 0.0], [0.0, 12.027, 0.0], [0.0, 0.0, 12.027]], "sites_fractional": [["O", 0.0467, 0.9528, 0.28], ["O", 0.0024, 0.455, 0.9689], ["O", 0.302, 0.0728, 0.0391], ["Si", 0.3331, 0.2653, 0.5444], ["O", 0.1277, 0.0919, 0.9041], ["Sn", 0.1372, 0.904, 0.7115], ["Sn", 0.7838, 0.8873, 0.3398], ["O", 0.8675, 0.0718, 0.821], ["O", 0.7586, 0.5584, 0.0921], ["O", 0.2914, 0.9577, 0.694], ["O", 0.5488, 0.0216, 0.6755], ["O", 0.2648, 0.9473, 0.2212], ["O", 0.3635, 0.7822, 0.4877], ["O", 0.5589, 0.5423, 0.2841], ["O", 0.0261, 0.5954, 0.402], ["Sn", 0.3431, 0.5388, 0.6061], ["Si", 0.5581, 0.5787, 0.4151], ["Sn", 0.97, 0.0719, 0.1768], ["O", 0.0223, 0.2033, 0.5104], ["Sn", 0.0433, 0.885, 0.449], ["O", 0.1146, 0.6499, 0.9421], ["Si", 0.9006, 0.6439, 0.4134], ["Si", 0.1866, 0.1392, 0.0159], ["Si", 0.2562, 0.3664, 0.0822], ["O", 0.7328, 0.3455, 0.284], ["O", 0.1464, 0.0075, 0.4933], ["O", 0.9035, 0.7443, 0.0111], ["O", 0.4994, 0.4453, 0.8858], ["Si", 0.5955, 0.0004, 0.1847], ["O", 0.915, 0.7806, 0.3901], ["O", 0.9554, 0.9558, 0.0468], ["O", 0.324, 0.3779, 0.6122], ["Si", 0.931, 0.4116, 0.8643], ["O", 0.2419, 0.3393, 0.2124], ["O", 0.0702, 0.0709, 0.6813], ["O", 0.2046, 0.2721, 0.0011], ["Sn", 0.2829, 0.689, 0.8679], ["O", 0.8055, 0.8029, 0.1925], ["Si", 0.0945, 0.4968, 0.4633], ["O", 0.8105, 0.3643, 0.9006], ["O", 0.7082, 0.9069, 0.4854], ["Si", 0.5193, 0.5646, 0.8085], ["O", 0.9424, 0.2095, 0.3013], ["O", 0.4928, 0.5657, 0.0699], ["O", 0.6215, 0.1252, 0.2271], ["Sn", 0.0531, 0.8145, 0.9702], ["Sn", 0.6742, 0.4675, 0.1953], ["Si", 0.2694, 0.2419, 0.3013], ["Si", 0.0834, 0.5453, 0.0264], ["O", 0.3449, 0.1491, 0.242], ["O", 0.2749, 0.5914, 0.2445], ["O", 0.1608, 0.7963, 0.3447], ["Sn", 0.3826, 0.659, 0.1425], ["O", 0.4873, 0.5319, 0.683], ["Si", 0.4947, 0.4396, 0.0228], ["Sn", 0.6777, 0.3964, 0.8124], ["O", 0.8612, 0.171, 0.0985], ["O", 0.6392, 0.4947, 0.4792], ["O", 0.2536, 0.622, 0.7202], ["O", 0.7398, 0.4172, 0.6572], ["O", 0.7598, 0.1004, 0.593], ["O", 0.8281, 0.6015, 0.3079], ["O", 0.6652, 0.9635, 0.0766], ["O", 0.0545, 0.4713, 0.5875], ["Sn", 0.4067, 0.0122, 0.5966], ["Si", 0.116, 0.1196, 0.5582], ["O", 0.7753, 0.8833, 0.8814], ["O", 0.4581, 0.9872, 0.4444], ["O", 0.6538, 0.561, 0.819], ["O", 0.3865, 0.3713, 0.0569], ["O", 0.1521, 0.1905, 0.3426], ["Sn", 0.0055, 0.1516, 0.8161], ["O", 0.1221, 0.8152, 0.1197], ["Si", 0.8623, 0.9377, 0.7981], ["O", 0.6135, 0.2526, 0.7762], ["Sn", 0.7693, 0.1971, 0.231], ["O", 0.8539, 0.6268, 0.5368], ["O", 0.1149, 0.121, 0.1261], ["Sn", 0.6138, 0.1677, 0.6361], ["O", 0.9044, 0.9786, 0.4737], ["O", 0.8248, 0.0257, 0.2576], ["O", 0.6176, 0.9055, 0.2849], ["O", 0.315, 0.7378, 0.0207], ["O", 0.0005, 0.3097, 0.8032], ["Sn", 0.8759, 0.6505, 0.1532], ["O", 0.4354, 0.183, 0.5826], ["O", 0.8346, 0.9086, 0.6711], ["Si", 0.3434, 0.04, 0.1641], ["O", 0.8407, 0.3941, 0.486], ["Sn", 0.5009, 0.8365, 0.3978], ["O", 0.4483, 0.6665, 0.8544], ["O", 0.203, 0.4856, 0.0485], ["O", 0.6032, 0.3802, 0.0728], ["O", 0.9922, 0.8897, 0.8206], ["O", 0.0745, 0.812, 0.594], ["Sn", 0.803, 0.8867, 0.0421], ["Si", 0.7981, 0.9775, 0.5609], ["Sn", 0.2931, 0.6796, 0.3809], ["Si", 0.1523, 0.8775, 0.2322], ["O", 0.6374, 0.2783, 0.5156], ["Si", 0.0394, 0.2542, 0.3844], ["O", 0.4654, 0.9879, 0.1555], ["O", 0.9184, 0.5118, 0.7762], ["O", 0.4155, 0.7589, 0.2713], ["O", 0.2192, 0.5554, 0.4786], ["O", 0.4273, 0.5685, 0.4571], ["O", 0.026, 0.5865, 0.1401], ["O", 0.0773, 0.3845, 0.389], ["Si", 0.7102, 0.389, 0.5222], ["O", 0.1869, 0.8306, 0.855], ["O", 0.3337, 0.2873, 0.411], ["Sn", 0.8947, 0.4888, 0.6171], ["O", 0.5991, 0.7072, 0.427], ["O", 0.2293, 0.186, 0.5815]]}, "structure_after_r2scan": {"lattice_angstrom": [[12.178, -0.006, 0.135], [-0.006, 11.841, -0.197], [0.135, -0.197, 11.892]], "sites_fractional": [["O", 0.0506, 0.9555, 0.2857], ["O", 0.0116, 0.4518, 0.9648], ["O", 0.3044, 0.063, 0.035], ["Si", 0.3291, 0.2775, 0.5511], ["O", 0.1262, 0.0817, 0.903], ["Sn", 0.1362, 0.9078, 0.718], ["Sn", 0.7758, 0.8793, 0.3395], ["O", 0.8686, 0.0645, 0.8358], ["O", 0.7682, 0.5514, 0.0786], ["O", 0.2878, 0.9629, 0.7016], ["O", 0.5411, 0.0268, 0.6804], ["O", 0.2673, 0.9418, 0.2185], ["O", 0.3631, 0.7475, 0.5043], ["O", 0.5707, 0.5384, 0.268], ["O", 0.0335, 0.6075, 0.4094], ["Sn", 0.3573, 0.5609, 0.5932], ["Si", 0.5634, 0.5662, 0.403], ["Sn", 0.9727, 0.066, 0.1812], ["O", 0.0223, 0.2109, 0.5136], ["Sn", 0.0431, 0.8969, 0.4548], ["O", 0.1244, 0.6472, 0.9407], ["Si", 0.9068, 0.6503, 0.417], ["Si", 0.1893, 0.1281, 0.0149], ["Si", 0.2613, 0.361, 0.0792], ["O", 0.7225, 0.3432, 0.2446], ["O", 0.153, 0.0187, 0.4941], ["O", 0.909, 0.7307, 0.0108], ["O", 0.4448, 0.4777, 0.8659], ["Si", 0.5935, 0.9909, 0.1904], ["O", 0.9144, 0.7892, 0.3957], ["O", 0.9551, 0.9448, 0.0511], ["O", 0.3361, 0.3967, 0.6142], ["Si", 0.936, 0.411, 0.8626], ["O", 0.2482, 0.3413, 0.2118], ["O", 0.0681, 0.0745, 0.6847], ["O", 0.2066, 0.2626, 0.0016], ["Sn", 0.2899, 0.7004, 0.864], ["O", 0.802, 0.7894, 0.1938], ["Si", 0.0941, 0.502, 0.4662], ["O", 0.8185, 0.3612, 0.9046], ["O", 0.7158, 0.9163, 0.4901], ["Si", 0.5122, 0.5835, 0.7999], ["O", 0.9394, 0.2094, 0.3033], ["O", 0.4907, 0.5625, 0.0696], ["O", 0.6236, 0.1178, 0.2345], ["Sn", 0.0539, 0.8091, 0.9726], ["Sn", 0.6617, 0.4598, 0.1545], ["Si", 0.267, 0.2436, 0.302], ["Si", 0.0937, 0.5419, 0.0235], ["O", 0.3429, 0.1476, 0.2407], ["O", 0.2685, 0.5915, 0.2346], ["O", 0.1636, 0.8007, 0.3496], ["Sn", 0.3793, 0.6624, 0.1395], ["O", 0.5013, 0.5639, 0.6666], ["Si", 0.4762, 0.4475, 0.9921], ["Sn", 0.6833, 0.4024, 0.8308], ["O", 0.8663, 0.1586, 0.0967], ["O", 0.6438, 0.4867, 0.4692], ["O", 0.2609, 0.6325, 0.7153], ["O", 0.7323, 0.4292, 0.6652], ["O", 0.7595, 0.1047, 0.6169], ["O", 0.8415, 0.5988, 0.3106], ["O", 0.6685, 0.9501, 0.0837], ["O", 0.0502, 0.4773, 0.5903], ["Sn", 0.4006, 0.022, 0.605], ["Si", 0.1155, 0.1308, 0.5644], ["O", 0.7781, 0.8687, 0.8837], ["O", 0.4415, 0.9696, 0.4526], ["O", 0.6368, 0.5619, 0.8402], ["O", 0.3911, 0.3623, 0.0482], ["O", 0.1477, 0.1946, 0.338], ["Sn", 0.0026, 0.1487, 0.8263], ["O", 0.1191, 0.8094, 0.1237], ["Si", 0.8641, 0.9289, 0.8026], ["O", 0.6053, 0.2649, 0.7873], ["Sn", 0.7705, 0.1879, 0.2286], ["O", 0.855, 0.6296, 0.5396], ["O", 0.1171, 0.1095, 0.126], ["Sn", 0.6118, 0.1717, 0.6483], ["O", 0.9145, 0.9965, 0.4914], ["O", 0.8275, 0.0189, 0.2652], ["O", 0.6111, 0.8976, 0.2921], ["O", 0.3183, 0.7461, 0.0219], ["O", 0.0014, 0.3058, 0.7957], ["Sn", 0.8828, 0.6374, 0.1535], ["O", 0.4269, 0.1892, 0.5858], ["O", 0.8351, 0.9052, 0.6739], ["Si", 0.3452, 0.0347, 0.1612], ["O", 0.837, 0.3851, 0.4924], ["Sn", 0.4957, 0.821, 0.408], ["O", 0.4538, 0.6994, 0.8429], ["O", 0.2112, 0.4805, 0.042], ["O", 0.6003, 0.3931, 0.0043], ["O", 0.9922, 0.8813, 0.8214], ["O", 0.0811, 0.817, 0.5924], ["Sn", 0.805, 0.8721, 0.0447], ["Si", 0.8043, 0.9847, 0.5702], ["Sn", 0.2813, 0.6767, 0.3772], ["Si", 0.1538, 0.8765, 0.2345], ["O", 0.6357, 0.275, 0.5234], ["Si", 0.0357, 0.2574, 0.3858], ["O", 0.4669, 0.9835, 0.1549], ["O", 0.915, 0.5124, 0.7794], ["O", 0.4094, 0.7578, 0.2769], ["O", 0.2203, 0.552, 0.4755], ["O", 0.4338, 0.5501, 0.4368], ["O", 0.0343, 0.5814, 0.1407], ["O", 0.0695, 0.3906, 0.3865], ["Si", 0.7073, 0.3882, 0.5302], ["O", 0.1878, 0.8376, 0.8615], ["O", 0.326, 0.2891, 0.415], ["Sn", 0.891, 0.4906, 0.6181], ["O", 0.602, 0.6991, 0.4236], ["O", 0.2208, 0.2071, 0.5945]]}, "run_times": ["r²SCAN and HSE06 on the channel's crystal in our DFT code (8 atoms): 8 s on 16 vCPUs (Intel Xeon).", "melt, quench and vibrations of the glass with PET-MAD, 6 runs (114 atoms): 2,376 to 2,597 s each on 4 vCPUs (AMD EPYC).", "r²SCAN relaxation of the glass in our DFT code, 6 runs (114 atoms): 171 to 1,532 s each on 16 vCPUs (AMD EPYC, Intel Xeon).", "levels of the glass in our DFT code, once with HSE06 and twice with dielectric-dependent PBE0, 6 runs (114 atoms): 334 to 746 s each on 16 vCPUs (AMD EPYC, Intel Xeon).", "melt and quench of the insulator on the channel with PET-MAD, 10 runs (288 atoms): 1,012 to 2,187 s each on 16 vCPUs (AMD EPYC, Intel Xeon).", "r²SCAN relaxation of the stack in our DFT code, 10 runs (384 atoms): 265 to 891 s each on 16 vCPUs (AMD EPYC, Intel Xeon)."]}